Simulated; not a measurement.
{"formula": "NiCr3O6", "space_group": "R3", "property": "relaxed structure and formation energy", "method": {"name": "r²SCAN+U (U = 2.4 eV on Ni and 1 eV on Cr)", "program": "dft", "known_error": "On oxides and halides with a U in our tests, it missed measured formation enthalpies by 0.03 eV per atom and volumes by 1% on average. Its competing phases and elements may have used any of our builds. Put on one zero, their energies agreed within 0.13 meV per atom in nine of ten, but about one magnetic run in fifty ended in another state."}, "notes": ["A learned potential took the relaxation's first steps, and DFT finished it. No distortion of lower symmetry was looked for, except any that an order of spins or orbitals brings, so the crystal may be unstable against one.", "The hull is built from a list of measured and predicted phases of these elements, in the same method. Most of those were relaxed by a learned potential and then loosely by DFT, which in a few left the potential's cell as it was.", "The energies of the metals with a U, and of O₂, F₂ and Cl₂, each have a shift that is fitted to measured formation enthalpies.", "A label such as Cr1 counts that element's sites, in the structure's order.", "The formation energy is relative to Ni's fitted energy, Cr's fitted energy and O₂'s fitted energy.", "Our list of phases has no other structure of this formula, so none was compared.", "Its gap is called direct or indirect in the zone of the magnetic cell, which is twice as large as the crystal's primitive cell and folds its bands.", "In our tests on oxides, the gap in r²SCAN with a U missed measured ones by 0.5 eV on average, and was about as often too wide as too narrow.", "r²SCAN+U can choose the wrong magnetic order, or give one to a crystal that really has none."], "caution": "Some of these results are doubtful; see the notes after them.", "values": {"formation_energy_eV_per_atom": -2.032, "energy_above_hull_meV_per_atom": 28, "band_gap_eV": 0.21, "gap_is_direct": false, "least_direct_gap_eV": 0.24, "density_g_per_cm3": 5.36, "volume_Å3_per_atom": 9.62, "magnetic_order": "antiferromagnetic", "kind_of_order_is_decided_in_this_method": true, "net_moment_μB_per_formula_unit": 0.0, "dimensions_of_bonding": 3, "is_polar": true, "nearest_neighbours_Å": {"Cr–O": 1.9, "Ni–O": 1.99}, "neighbours": {"Ni": "6 O (3 at 1.99 and 3 at 2.14 Å) [NiO₆ octahedron, angles 79 to 103°]", "Cr1": "6 O (3 at 1.95 and 3 at 2.01 Å) [CrO₆ octahedron, angles 84 to 99°]", "Cr2": "6 O (3 at 1.90 and 3 at 1.98 Å) [CrO₆ octahedron, angles 81 to 100°]", "Cr3": "6 O (3 at 1.95 and 3 at 2.01 Å) [CrO₆ octahedron, angles 79 to 98°]", "O1": "3 Cr (1 at 1.90, 1 at 1.95 and 1 at 2.01 Å) and 1 Ni at 2.14 Å", "O2": "3 Cr (1 at 1.95, 1 at 1.98 and 1 at 2.01 Å) and 1 Ni at 1.99 Å"}, "shortest_distances_of_other_pairs_Å": {"Cr–Cr": 2.68, "Ni–Cr": 2.7}, "lowest_mixture_of_other_formulas": [{"formula": "Cr2O3", "space_group": "R-3c", "share_of_atoms": 0.667, "formation_energy_eV_per_atom": -2.375, "structure_is_from": "the Materials Project"}, {"formula": "NiCrO4", "space_group": "Cmcm", "share_of_atoms": 0.2, "formation_energy_eV_per_atom": -1.564, "structure_is_from": "the Materials Project"}, {"formula": "NiO", "space_group": "Fm-3m", "share_of_atoms": 0.133, "formation_energy_eV_per_atom": -1.234, "structure_is_from": "the Materials Project"}], "energy_above_that_mixture_meV_per_atom": 28}, "structure": {"cell": {"a": 4.963, "c": 13.532}, "sites": [["Ni", "3a", 0, 0, 0], ["Cr", "3a", 0, 0, 0.1998], ["Cr", "3a", 0, 0, 0.5057], ["Cr", "3a", 0, 0, 0.7035], ["O", "9b", 0.0028, 0.6844, 0.1069], ["O", "9b", 0.0428, 0.3634, 0.2695]], "relaxed_in": "r²SCAN+U (U = 2.4 eV on Ni and 1 eV on Cr)", "before_relaxation": {"source": "a calculated one from the Open Quantum Materials Database", "space_group": "R3", "cell": {"a": 4.991, "c": 13.578}, "sites": [["Ni", "3a", 0, 0, 0], ["Cr", "3a", 0, 0, 0.2009], ["Cr", "3a", 0, 0, 0.5035], ["Cr", "3a", 0, 0, 0.7035], ["O", "9b", 0.0079, 0.6903, 0.1046], ["O", "9b", 0.0383, 0.3677, 0.2679]]}}, "notes_on_the_results": {"notes": ["Through its 6 O, Ni shares a face with 1 Cr, edges with 3 Cr, and corners with 9 Cr. Through its 6 O, Cr1 shares a face with 1 Ni, edges with 3 Cr, and corners with 3 Ni and 6 Cr (Cr–O–Cr 131 to 137°). Through its 6 O, Cr2 shares a face with 1 Cr, edges with 3 Cr, and corners with 6 Ni and 3 Cr (Cr–O–Cr 124°). Through its 6 O, Cr3 shares a face with 1 Cr, edges with 3 Ni, and corners with 9 Cr (Cr–O–Cr 124 to 137°).", "Occupations of the d shells' natural orbitals, out of 1 for each spin, with U = 1 eV on Cr and 2.4 eV on Ni: Ni, majority 1.00 × 3, 0.98 × 2 and minority 0.99 × 3, 0.16 × 2; Cr1, majority 0.98, 0.96 × 2, 0.32 × 2 and minority 0.24 × 2, 0.10 × 2, 0.09; Cr2, majority 0.98 × 2, 0.57, 0.38 × 2 and minority 0.29 × 2, 0.14, 0.12 × 2; Cr3, majority 0.96 × 2, 0.91, 0.33 × 2 and minority 0.25 × 2, 0.10, 0.09 × 2.", "The electrons with a U may settle in several states, and this is the lowest that a search found in this cell."]}, "run_times": {"relaxation_and_ground_state": ["The learned potential PET-OMat, first guess at the structure, which DFT may not use (10 atoms): 10 s on 4 vCPUs (AMD EPYC).", "r²SCAN+U single point, 23 runs: from 10 s (10 atoms, 320 k-points, light settings) to 35 s (10 atoms, 98 k-points, spin-polarised) on 4 vCPUs (AMD EPYC), summing to 8.0 min.", "r²SCAN+U single point, 29 runs (spin-polarised): from 10 s (20 atoms, 196 k-points, light settings) to 78 s (20 atoms, 500 k-points) on 16 vCPUs (AMD EPYC), summing to 12 min.", "r²SCAN+U search for the lowest filling of the orbitals, 2 runs (spin-polarised, light settings): 14 s (20 atoms, 16 k-points) and 54 s (10 atoms, 3×3×3 k-mesh) on 4 vCPUs (AMD EPYC).", "r²SCAN+U relaxation, 8 runs (spin-polarised): from 16 s (10 atoms, 6×6×6 k-mesh, 7 steps) to 42 s (20 atoms, 96 k-points, 8 steps) on 16 vCPUs (AMD EPYC), summing to 3.3 min.", "r²SCAN+U single point with band energies, 2 runs (20 atoms, 500 k-points, spin-polarised): 39 s (bands at 27 k-points) and 50 s (bands at 144 k-points) on 16 vCPUs (AMD EPYC).", "Together these used 5.1 vCPU-hours."]}}